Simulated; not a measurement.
{"film": "amorphous In–Ga–Zn oxide (In:Ga:Zn = 2:3:1)", "defect": "one added H", "series": "Added H atoms in amorphous In–Ga–Zn oxide (In:Ga:Zn = 2:3:1), from site to site", "method": "Plane-wave PAW DFT in our DFT code, at the one k-point (¼, ¼, ¼) and at the film's own fixed lattice. r²SCAN found the structures, with the middle of a smooth cutoff at 330 eV in the searches and then at 540 eV. HSE06, DD-PBE0 and HISS are single points at those structures, at 510 eV. DD-PBE0 has 1/ε∞ = 0.282 of exact exchange, by the film's calculated ε∞, and HISS is a double range-separated hybrid. An even number of electrons was relaxed without spin, and then tested for a lower magnetic state in r²SCAN, but in the hybrids only at saddles with a narrow gap. \"HSE06, relaxed\" is no single point, but has each structure converged again in HSE06. At each charge DFT relaxed starting structures about the site, and for a full shell that stayed there a learned potential proposed more. The lowest form at the site was taken, which needn't be the lowest in the cell. Where hops were searched, it then settled, step by step, into any lower minimum that it reaches with its electrons kept, either over less than 0.2 eV or, if that minimum is no hop away, by a way no higher than its lowest hop. Values are for the settled form unless they say otherwise. H was searched throughout one sphere, of radius 3.5 Å about an O, so its forms lie at different places. At +1 it's a hydroxyl. At −1 it was searched as H⁻ on metal, and separately as a hydroxyl beside two electrons that metals trap within 4.2 Å of the H, and a level takes the lower of those in each method unless it says otherwise. That second search mostly began by drawing two metals together as the O between them made way. It had no learned potential, hops or settling, so how fast its form arises is unknown, and charge 0 wasn't started from it. A formation energy has the Fermi level at the conduction edge, counts O from ½O₂ and H from ½H₂ at rest, and has Kumagai and Oba's correction for a charge's images. A level (q/q′) is the Fermi level at which those charges tie. Levels are counted from the same method's conduction edge in the perfect cell, with its atoms at rest, so a negative one is in the gap and a positive one in the band. That edge is at Γ, from a 2×2×2 mesh. Electrons that spread over more than a quarter of the atoms are the band's, and give no value. Atoms' shares and charges, lengths and harmonic wavenumbers are r²SCAN's. A free energy adds the ideal gas and three modes for each atom that comes or goes, and no other change in the film's vibrations or edges. To see whether the glass itself had relaxed, each full shell's form was undone, with any missing O put back in the best of up to 25 holes. A form one hop away wasn't, and may include such a gain. It's the end of one of the lowest few hops, and others may end lower. In, Ga and Zn count as bonded to O within 2.65, 2.35 and 2.5 Å, and to H within 2.45, 2.2 and 2.25. A bond to O is broken or made if it passes that by 0.15 Å on both sides. Coordinates are in Å from the O, the vacant site, the H or the middle of two H.", "film's_making": "The film is modelled by 8 cubic, periodic and stoichiometric cells of 174 atoms, with no surface and no hydrogen of their own. A learned potential cooled each from a melt, at 10 K/ps from 1,900 to 700 K, at no pressure. r²SCAN relaxed the cells to zero pressure, though a cube keeps a shear stress of about 1 GPa, and aged them: it put a vacancy (neutral, and +2) or a proton at each O, or a hydride beside each metal atom, relaxed, undid that and relaxed again, and kept any form that was over 0.04 eV lower with no O–O or metal–metal bond. A wider search can still find lower ones. A sputtered or ALD film isn't made so, and its structure may differ.", "known_errors": "At 34 sites r²SCAN's search was repeated with twice the effort and another seed. Of their 60 forms, 49 kept their energy within 0.05 eV. Seven came out lower, by up to 0.4 eV (about 30% of r²SCAN's gap), and four higher, by up to 0.75. Forms in five compositions were relaxed again in cells eight times as large, in r²SCAN at the lower cutoff and with no new search. Some bare vacancies then gave their electrons to the band, and fell by 0.4 to 1.5 eV (30% of r²SCAN's gap or more), so the small cell can hold forms that a film wouldn't. They were all three neutral ones whose filled level lay within 0.3 eV of the conduction edge, three of 13 from there to 0.7, and seven of nine at +1 within 0.6, but none of 13 deeper forms. With electrons kept at the defect, 39 levels moved by 0.05 eV (root mean square; 4% of that gap), and 81 formation energies by 0.06, but 20 others, in which more than five atoms move over 0.5 Å, by 0.18 (15%). At the same structures, 16 r²SCAN levels differed in VASP by 0.04 eV, and 40 formation energies by 0.07 (root mean squares; 3 and 5% of the gap). From each method's conduction edge, 29 levels lay on average 0.57 eV higher in r²SCAN than in the RPA with G₀W₀'s edge, and 0.40 higher in HSE06 (19 and 14% of G₀W₀'s gap). DD-PBE0's and HISS's differed from the RPA's by 2 and 5% of it (root mean squares), though their gaps are 17% wider. Those tests were made before the hydroxyl was searched at −1. With about twice the starts its energy stayed within 0.05 eV at 17 of 24 sites, fell at six, by up to 0.3 eV (about 25% of r²SCAN's gap), and rose at one, by 0.4. A site then also starts from the whole cell's other minima, which lowered about one in eight, by a median of 0.3 eV and up to 1.2. Others may be missed by as much. In cells eight times as large, 20 forms with two electrons trapped beside one H were relaxed again too. Five of the nine whose filled level lay over r²SCAN's conduction edge or within 0.3 eV of it gave them to the band, but none of 11 deeper ones. With their electrons kept, their levels moved by 0.05 eV (root mean square; 3% of r²SCAN's gap). With the hydroxyl, 13 r²SCAN levels differed in VASP by 0.02 eV (2% of the gap), and 11 lay on average 0.57 eV over the RPA's, HSE06's 0.36 over, DD-PBE0's 0.04 under and HISS's 0.06 over (19, 12, 1 and 2% of G₀W₀'s gap). The correction for images puts its whole charge at the H, which by a model of two point charges lowers its level by about 0.02 eV.", "lab_check": "We found no measured thermodynamic level or formation energy of this defect in an amorphous film, so those and their trends with composition are unchecked. r²SCAN and HSE06 make H a shallow donor in crystalline ZnO, In₂O₃ and β-Ga₂O₃, as H or muonium is observed to be, while DD-PBE0 and HISS put its (+1/−1) level 0.3 eV under β-Ga₂O₃'s conduction edge. In dense amorphous InGaZnO₄ each method makes the lowest H⁺ stabler than the lowest H⁻ up to the conduction edge, in all eight cells, and in HSE06 no neutral atom was stable at any of 58 sites, as measured carriers and muons imply. A hydroxyl beside two trapped electrons, which was searched after that check, is stabler than the cell's lowest H⁺ at the edge in one of them in DD-PBE0 and HISS, and in none in r²SCAN or HSE06. With no bar set, H⁻'s filled level there (at the 50 or so sites where it stood out from the valence band) was on average 27% shallower in HSE06 than a measured state that grows with H but may be OH's, and 3 to 6% deeper in HISS and DD-PBE0. Five of hydrogen's harmonic wavenumbers in crystalline ZnO and In₂O₃ were 5.3% from measured ones in r²SCAN (root mean square, with the stretches' anharmonicity taken out), which just misses our bar of 5%. HSE06's gap of amorphous InGaZnO₄ is 21% under measured ones, and DD-PBE0's and HISS's are 8 to 9% over.", "cell": {"atoms": "In24 Ga36 Zn12 O102", "side_Å": 12.92, "film's_density_g/cm³": 5.81}, "site": "cell 8, site 117, an O that was chosen at random, apart from its cell's others", "cell's_gap_eV": {"r²SCAN": 1.4, "HSE06": 2.5, "DD-PBE0": 3.52, "HISS": 3.47, "HSE06, relaxed": 2.58}, "calculated_static_permittivity_in_the_correction": 12.9, "charges": [{"charge": "+1", "starting_structures": "62, of which 28 went to another place or bonding", "hydrogen_is": "a hydroxyl", "hydrogen": [{"nearest_O_Å": 0.99, "next_O_Å": 1.67, "between_those_O_Å": 2.61, "nearest_O's_metals": "Ga at 1.89 Å (5 O), In at 2.10 Å (6 O), Zn at 2.27 Å (5 O)", "Bader_charge_e": 0.64}], "from_the_chosen_site_Å": 3.5, "film's_change": {"furthest_move": "Ga by 0.95 Å", "move_over_0.5_Å": "1 Ga", "bonds_broken": "1 Ga–O", "bonds_made": "1 Ga–O and 1 Zn–O"}, "atoms_within_3.5_Å_xyz": "H 0.00 0.00 0.00; O -0.38 0.67 0.62; O 0.26 -0.79 -1.45; O 1.85 1.49 -0.48; Ga -1.55 -0.64 -1.77; Ga 0.46 2.36 0.68; Ga 1.90 0.09 -1.71; In -1.18 0.15 2.49; O -0.99 -1.93 1.74; Zn -2.13 1.88 -0.16; O -2.01 1.11 -1.88; O -2.37 -1.79 -0.52; O -3.01 0.84 1.35", "H's_wavenumbers_cm⁻¹": [3178, 1105, 924], "formation_energy_eV": {"r²SCAN": -0.84, "HSE06": -0.62, "DD-PBE0": -0.19, "HISS": -0.18, "HSE06, relaxed": -0.57}, "of_which_the_images'_correction_in_r²SCAN_eV": 0.1, "to_add_for_a_free_energy_eV": {"for its H, against 0.05 bar of H₂": {"100 °C": 0.44, "250 °C": 0.57}}}, {"charge": "0", "searched_without": "any start from the hydroxyl beside trapped electrons, which with one electron may be a form too, and the lowest", "starting_structures": "2, of which 2 gave electrons to the conduction band", "no_form": "r²SCAN found none here, and the hybrids weren't tried."}, {"charge": "−1", "searched_as": "H⁻ on metal", "starting_structures": "45, of which 14 gave electrons to the conduction band and 7 went to another place or bonding", "hydrogen_is": "H on metal", "hydrogen": [{"nearest_O_Å": 2.487, "its_metals": "In at 1.74 Å (4 O)", "Bader_charge_e": -0.39}], "from_the_chosen_site_Å": 3.33, "film's_change": {"furthest_move": "O by 2.00 Å", "move_over_0.5_Å": "3 O", "bonds_broken": "1 In–O and 1 Ga–O", "bonds_made": "2 Ga–O and 2 Zn–O"}, "atoms_within_3.5_Å_xyz": "H 0.00 0.00 0.00; In 0.63 -0.81 1.40; Ga -1.66 1.67 -0.76; O 1.51 -1.22 -1.56; O -0.32 1.16 -2.18; O -2.43 -0.04 -0.84; O -0.24 2.59 0.01; Ga 0.23 -0.56 -2.64; In 1.48 1.99 -1.20; O 0.72 1.04 2.45; O -1.36 -1.36 2.02; O 2.70 1.13 0.32; O 2.10 -2.31 0.96; O -2.59 1.69 1.13; In -3.18 -0.53 1.05; In -0.92 2.27 2.34", "H's_wavenumbers_cm⁻¹": [1765, 655, 590], "highest_filled_Kohn–Sham_level_with_over_8%_on_H,_where_near_or_over_the_valence_edge_eV": {"r²SCAN": -1.05, "HSE06": -1.93, "DD-PBE0": -2.9, "HISS": -2.74, "HSE06, relaxed": -1.94}, "formation_energy_eV": {"r²SCAN": 1.39, "HSE06": 1.31, "DD-PBE0": 0.91, "HISS": 1.09, "HSE06, relaxed": 1.29}, "of_which_the_images'_correction_in_r²SCAN_eV": 0.1, "a_lower_form_one_hop_away": {"hop": "H moves among the metals", "barrier_in_r²SCAN_eV": 0.31, "formation_energy_eV": {"r²SCAN": 1.14, "HSE06": 0.9, "DD-PBE0": 0.45, "HISS": 0.46, "HSE06, relaxed": 0.85}}, "to_add_for_a_free_energy_eV": {"for its H, against 0.05 bar of H₂": {"100 °C": 0.3}}}, {"charge": "−1", "searched_as": "a hydroxyl beside two trapped electrons", "starting_structures": "92, of which 33 gave electrons to the conduction band, 8 trapped their charge elsewhere in the film and 21 went to another place or bonding", "hydrogen_is": "a hydroxyl", "hydrogen": [{"nearest_O_Å": 1.001, "next_O_Å": 1.66, "between_those_O_Å": 2.56, "nearest_O's_metals": "Zn at 2.18 Å (6 O), In at 2.20 Å (3 O), In at 2.28 Å (6 O)", "Bader_charge_e": 0.6}], "trapped_electrons": {"of_the_highest_filled_level": "In with 3 O has 28% (and gains 0.89 e), In with 5 O has 5% (and gains 0.17 e)", "closest_of_those_metals": "In–In at 3.22 Å, against 3.87 in the perfect film"}, "from_the_chosen_site_Å": 2.83, "film's_change": {"furthest_move": "O by 1.52 Å", "move_over_0.5_Å": "3 O, 1 In and 1 Ga", "bonds_broken": "3 In–O and 1 Ga–O", "bonds_made": "1 In–O, 3 Ga–O and 1 Zn–O"}, "atoms_within_3.5_Å_xyz": "H 0.00 0.00 0.00; O -0.53 -0.85 0.02; O 0.97 1.07 0.82; Zn -0.04 -0.50 2.11; In 1.29 -2.00 -0.45; In -0.58 2.41 0.78; In -2.67 -0.42 -0.64; O -2.17 1.80 -0.50; O -1.34 1.03 2.34; O 1.78 -1.77 1.65; O 0.24 2.53 -1.71; O -2.09 0.12 -2.52; Ga -1.22 1.77 -2.55", "H's_wavenumbers_cm⁻¹": [3026, 1176, 894], "trapped_electrons'_Kohn–Sham_level_eV": {"r²SCAN": -0.73, "HSE06": -1.35, "DD-PBE0": -2.25, "HISS": -1.9, "HSE06, relaxed": -1.37}, "formation_energy_eV": {"r²SCAN": 0.96, "HSE06": 0.64, "DD-PBE0": 0.21, "HISS": 0.32, "HSE06, relaxed": 0.62}, "of_which_the_images'_correction_in_r²SCAN_eV": 0.08, "to_add_for_a_free_energy_eV": {"for its H, against 0.05 bar of H₂": {"100 °C": 0.43}}, "relaxed_at_+1,_in_r²SCAN_at_the_lower_cutoff": {"over_the_form_given_at_+1_eV": -0.25, "film's_furthest_atom_from_its_first_place_Å": 0.53}}], "level_(+1/−1)_from_the_conduction_edge_eV": {"r²SCAN": 0.9, "HSE06": 0.63, "DD-PBE0": 0.2, "HISS": 0.25, "HSE06, relaxed": 0.6}, "that_level_with_each_form_at_−1_eV": {"searched as H⁻ on metal": {"r²SCAN": 1.12, "HSE06": 0.97, "DD-PBE0": 0.55, "HISS": 0.64, "HSE06, relaxed": 0.93}, "searched as a hydroxyl beside two trapped electrons": {"r²SCAN": 0.9, "HSE06": 0.63, "DD-PBE0": 0.2, "HISS": 0.25, "HSE06, relaxed": 0.6}}, "that_level_with_the_lower_forms_one_hop_away_eV": {"r²SCAN": 0.9, "HSE06": 0.63, "DD-PBE0": 0.2, "HISS": 0.25, "HSE06, relaxed": 0.6}, "stable_charge_at_the_conduction_edge,_before_any_hop": {"r²SCAN": "+1", "HSE06": "+1", "DD-PBE0": "+1", "HISS": "+1", "HSE06, relaxed": "+1"}, "those_methods_agree_on_it": true, "notes": ["In the first form at −1, the film doesn't go back once the defect is undone, but in r²SCAN stays 0.16 eV over where it began.", "In the second form at −1, a start whose charge was trapped further off, and so doesn't count as this defect's, lay 0.6 eV lower in the search."], "note_on_the_runs": "A run of rough relaxations has up to four, with the time of all and the steps of the longest.", "run_times": ["rough r²SCAN relaxations of a search, in our DFT code, 60 runs (174 to 175 atoms): 93 to 3,739 s each on 4 vCPUs (AMD EPYC, Intel Xeon).", "relaxations with a learned potential, and not DFT, 2 runs (175 atoms): 6 to 8 s each on one shared H100.", "r²SCAN relaxation and single point, in our DFT code, 5 runs (174 to 175 atoms): 213 to 799 s each on 8 vCPUs (AMD EPYC, AMD EPYC 9755, Intel Xeon).", "single points in HSE06, DD-PBE0, HISS, with the search for lower states, in our DFT code, 4 runs (174 to 175 atoms): 42 to 57 s each on one H100.", "HSE06 relaxation and single point, in our DFT code, 4 runs (174 to 175 atoms): 24 to 28 s each on one H100.", "r²SCAN force constants by finite differences, in our DFT code, 3 runs (175 atoms): 288 to 1,072 s each on 8 vCPUs (AMD EPYC 9755, Intel Xeon).", "the molecule H₂ in each method, in our DFT code (2 atoms): 59 s on one H200.", "single points in r²SCAN, HSE06, DD-PBE0, HISS, with the search for lower states, in our DFT code (174 atoms): 132 s on one H100.", "single points in HSE06, with the search for lower states, in our DFT code (174 atoms): 39 s on one H100."]}